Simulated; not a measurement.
{"material": "amorphous ZrO₂", "defect": "interstitial Na", "method": "These results are calculated by density functional theory, in the hybrid HSE06 unless a key names another functional. The film is modelled by 6 periodic cells, with no surface, which were chosen from 12 for a low energy and a wide gap. First the learned potential PET-MAD-S 1.6 quenched them from the melt at about 70 K/ps, with springs to keep hot anions from pairing. r²SCAN then aged each by keeping whichever of over 100 local disturbances lowered it, and r²SCAN+rVV10 relaxed it to zero stress. Plain r²SCAN then relaxed its atoms once more. Each site is a random hollow of a cell. The film only relaxes about the defect, and isn't melted or annealed with it, so an impurity that was there during growth may be bonded otherwise. The search can move the defect by a bond or more, and to another place at each charge. Our plane-wave PAW DFT code relaxed each charge at fixed volume and spin, first in r²SCAN (500 eV) from distorted starts and from the neighbouring charges' structures, and then in HSE06 (450 eV) from the best of those, at Γ. Spin–orbit coupling and zero-point motion are left out. Charged cells have Kumagai and Oba's correction, and vertical levels that of Gake et al., both in our own code, with the film's dielectric constants from perturbation theory in r²SCAN, at Γ in one to three of its cells.", "known_error": "In our tests, mostly on vacancies, H and main-group guests in oxides and nitrides, a site's thermodynamic level in HSE06 moved by 0.05 eV in VASP at the same structures (root mean square), by 0.2 in a cell four times as large, and by 0.2 with 60% more starts, which moved a mean of six sites by 0.1. Most hardly moved, and a few by 1 eV or more. Those starts moved HSE06's vertical levels by 0.4 eV, and formation energies in both HSE06 and r²SCAN by 0.2, apart from two sites in Si₃N₄. Where we compared them, HSE06's gaps of such cells lay from about 1.5 eV under measured ones (SiO₂ and AlN) to about 1 over (Nb₂O₅), so whether a level near an edge is in a real film's gap isn't settled.", "check_against_measurements": "In HSE06, eleven vertical levels in amorphous oxides were 0.9 eV from measured absorption, photoemission and detrapping energies (root mean square), which misses our bar of 0.6, though an absorption also has the attraction that these leave out. The error in a change was 1.2 eV, against 2.1 for predicting none. HSE06's thermodynamic levels in two silicate glasses failed against redox potentials in melts: under 80% of pairs were in order, and changes were worse than predicting none. A melt compensates each charge and these cells don't, and the errors follow the defect's charge, by about 1 eV for each unit.", "definitions": "A level is the Fermi level at which two relaxed charges are equal in energy, whatever barrier lies between them. A vertical level keeps the atoms of its first charge, and has no attraction between electron and hole. Each method's edges are its own highest filled and lowest empty levels of the same cell with nothing added. They can be tail states, and they and the film's own traps can lie on the miscoordinated atoms that a fast quench leaves. U is the level at which a charge gains an electron less that at which it loses one. It is given only at sites where every carrier is on or beside the defect, and the spin on the Na changes in both steps with no bond between anions made or broken, so its mean needn't be the difference of the mean levels. A carrier counts as spread if under about half of it lies in a sphere of 15 atoms' volume. So small a cell can't hold a shallow, hydrogen-like state. A state with no unpaired electron is spin-restricted. Each method has its own state of each charge, which is the lowest that it found, except that one with a spread carrier has to be 0.7 eV lower to count, and one with a carrier trapped elsewhere 0.5 eV. Charges that weren't tried can be lower, as the film itself can trap further carriers. A bond is any contact within 0.45 Å of the covalent radii's sum that no third atom bridges at over 80°. Formation energies have the Fermi level at the method's own valence edge, and exchange atoms with bcc Na. They leave out what the glass itself gained, where undoing the defect shows a gain. If the Na held all the change, its formal valence would be the charge. An atom's spin or share is that in its Voronoi cell.", "charges_tried": ["+1", "0"], "site": "2 of 6", "place_angstrom": [8.73, 7.93, 9.98], "the_host_cells_atoms_by_number_of_bonds_in_r2scan": {"O": {"2": 3, "3": 43, "4": 26}, "Zr": {"5": 1, "6": 15, "7": 16, "8": 4}}, "structure_before_relaxing_made_from_the_r2scan_host": {"lattice_angstrom": [[10.861, 0.151, -0.11], [0.15, 10.76, 0.045], [-0.113, 0.045, 11.464]], "positions_angstrom": {"O1": [0.73, 4.31, 7.29], "O2": [6.19, 6.11, 2.67], "O3": [8.78, 1.59, 7.95], "O4": [4.35, 8.71, 2.46], "O5": [4.2, 3.57, 3.59], "O6": [9.13, 3.8, 9.23], "O7": [7.6, 9.47, 9.8], "O8": [1.07, 7.69, 3.89], "O9": [5.86, 8.81, 6.15], "O10": [7.68, 1.45, 10.52], "O11": [7.83, 4.8, 4.19], "O12": [6.76, 4.52, 10.33], "O13": [4.13, 9.44, 11.27], "O14": [4.54, 1.29, 11.32], "O15": [1.92, 7.58, 10.97], "O16": [0.41, 2.26, 9.18], "O17": [2.06, 2.89, 0.31], "O18": [6.11, 3.83, 1.19], "O19": [1.89, 5.22, 5.14], "O20": [6.24, 3.5, 5.52], "O21": [0.19, 0.56, 0.43], "O22": [4.6, 7.07, 7.99], "O23": [7.41, 7.14, 4.8], "O24": [0.77, 10.2, 3.79], "O25": [3.66, 10.44, 4.67], "O26": [0.07, 10.2, 6.84], "O27": [3.08, 10.4, 7.68], "O28": [3.69, 4.33, 6.91], "O29": [3.76, 1.9, 5.94], "O30": [10.2, -0.07, 9.42], "O31": [2.92, 2.02, 8.66], "O32": [1.68, 2.32, 4.25], "O33": [6.6, 6.89, 9.81], "O34": [0.8, 1.76, 6.66], "O35": [5.22, 6.02, 5.3], "O36": [10.17, 5.62, 4.28], "O37": [10.24, 1.79, 2.98], "O38": [8.07, 9.63, 7.39], "O39": [2.84, 6.3, 2.16], "O40": [9.06, 10.29, 1.9], "O41": [8.75, 6.04, 10.92], "O42": [6.71, 9.46, 3.83], "O43": [2.85, 5.44, 9.22], "O44": [2.15, 10.86, 10.16], "O45": [7.63, 2.49, 3.04], "O46": [9.8, 7.99, 6.16], "O47": [0.65, 5.04, 10.47], "O48": [8.58, 4.92, 1.79], "O49": [0.96, 8.74, 9.03], "O50": [7.55, 6.92, 7.42], "O51": [1.6, 6.89, 7.17], "O52": [6.26, 4.65, 7.89], "O53": [5.37, 1.07, 2.92], "O54": [9.03, 4.99, 6.86], "O55": [10.57, 6.73, 1.85], "O56": [10.1, 6.87, 8.51], "O57": [10.09, 3.06, 0.39], "O58": [6.09, 0.96, 6.67], "O59": [9.24, 8.35, 3.64], "O60": [0.41, 4.04, 2.4], "O61": [6.71, 10.44, 1.16], "O62": [7.72, 7.58, 1.28], "O63": [10.16, 8.82, 0.2], "O64": [8.83, 10.87, 4.72], "O65": [4.8, 6.33, 11.43], "O66": [9.67, 2.81, 5.3], "O67": [4.3, 3.73, 10.22], "O68": [3.55, 7.81, 4.91], "O69": [1.77, 8.99, 1.58], "O70": [2.76, 0.76, 2.15], "O71": [5.67, 1.89, 8.96], "O72": [5.43, 10.08, 8.53], "Zr73": [6.92, 5.76, 0.53], "Zr74": [5.48, 7.71, 4.08], "Zr75": [2.1, 3.29, 6.04], "Zr76": [3.45, 6.35, 6.39], "Zr77": [9.7, 1.86, 10.3], "Zr78": [2.2, 3.52, 9.95], "Zr79": [5.98, 2.73, 10.94], "Zr80": [10.01, 8.99, 7.95], "Zr81": [4.66, 10.47, 6.44], "Zr82": [8.51, 6.56, 3.11], "Zr83": [-0.11, 6.03, 6.3], "Zr84": [7.44, 0.43, 2.96], "Zr85": [0.94, 1.93, 1.68], "Zr86": [8.24, 5.58, 8.99], "Zr87": [4.92, 5.52, 9.45], "Zr88": [8.14, 9.26, 0.3], "Zr89": [8.09, 9.03, 5.37], "Zr90": [9.41, 3.56, 3.41], "Zr91": [4.7, 10.61, 1.38], "Zr92": [6.38, 8.25, 8.31], "Zr93": [7.22, 0.53, 8.55], "Zr94": [1.25, 6.65, 9.27], "Zr95": [5.25, 2.88, 7.09], "Zr96": [7.05, 5.39, 6.02], "Zr97": [2.51, 9.1, 3.61], "Zr98": [10.63, 8.91, 2.32], "Zr99": [10.33, 5.08, 0.46], "Zr100": [10.6, 0.93, 4.9], "Zr101": [3.9, 0.38, 9.58], "Zr102": [9.94, 3.18, 7.4], "Zr103": [0.9, 9.53, 11.03], "Zr104": [3.56, 7.54, 0.77], "Zr105": [1.12, 0.43, 8.23], "Zr106": [6.09, 3.96, 3.24], "Zr107": [1.28, 5.77, 3.23], "Zr108": [3.61, 1.68, 3.81], "Na109": [8.73, 7.93, 9.98]}}, "gap_in_hse06_ev": 5.35, "gap_in_r2scan_ev": 4.2, "levels": [{"charges": "+1/0", "above_valence_edge_in_hse06_ev": 4.78, "below_conduction_edge_in_hse06_ev": 0.57, "above_valence_edge_in_r2scan_ev": 3.9, "notes_on_hse06": ["Here a carrier lies mainly on the film's atoms beyond the defect's first neighbours at charge 0, in a trap that the film has anyway or that the defect made."]}], "states_in_hse06": [{"charge": "+1", "unpaired_electrons": 0, "lowest_of_the_charges_tried_at_fermi_levels": "below 4.78 eV", "formation_energy_in_r2scan_ev": -2.61, "correction_included_in_hse06_ev": 0.17, "bonds_of_the_added_Na": "O at 2.14, O at 2.21, O at 2.23, O at 2.29, O at 2.34, O at 2.67 Å", "other_minima": [{"uncorrected_energy_over_this_in_hse06_ev": 0.37, "unpaired_electrons": 0}], "unpaired_electrons_tried_in_either_method": [0], "starts": {"HSE06": 2, "r²SCAN": 11}, "largest_force_ev_per_angstrom": 0.01, "relaxed_positions_of_atoms_that_moved_over_0.15_angstrom": {"O1": [0.6, 4.3, 7.0], "O3": [8.97, 1.19, 7.86], "O6": [8.97, 3.5, 9.1], "O7": [7.98, 9.62, 9.84], "O13": [4.35, 9.46, 11.32], "O15": [2.08, 7.72, 10.71], "O16": [0.48, 2.45, 9.2], "O17": [2.07, 2.87, 0.48], "O19": [2.09, 5.25, 4.98], "O26": [0.44, 10.32, 6.8], "O27": [3.25, 10.45, 7.76], "O30": [10.61, 0.14, 9.36], "O31": [2.97, 1.98, 8.89], "O39": [2.71, 6.28, 1.99], "O41": [8.73, 5.78, 10.88], "O44": [2.3, 10.59, 10.11], "O46": [9.82, 8.18, 6.35], "O47": [0.71, 5.07, 10.64], "O49": [0.16, 8.39, 9.27], "O54": [8.83, 4.75, 6.82], "O56": [10.06, 6.24, 8.47], "O61": [6.76, 10.67, 1.23], "O72": [5.59, 9.99, 8.63], "Zr75": [2.08, 3.4, 5.9], "Zr78": [2.26, 3.52, 10.14], "Zr80": [9.96, 9.68, 7.84], "Zr83": [-0.39, 6.11, 6.5], "Zr86": [8.12, 5.31, 8.9], "Zr88": [8.11, 9.45, 0.41], "Zr92": [6.35, 8.13, 8.18], "Zr101": [4.03, 0.23, 9.7], "Zr105": [1.39, 0.72, 8.29], "Na109": [9.19, 7.7, 10.07]}}, {"charge": "0", "unpaired_electrons": 1, "carriers": "some trapped elsewhere in the film", "lowest_of_the_charges_tried_at_fermi_levels": "above 4.78 eV", "formation_energy_in_r2scan_ev": 1.29, "bonds_of_the_added_Na": "O at 2.13, O at 2.22, O at 2.23, O at 2.28, O at 2.33, O at 2.72 Å", "atoms_with_most_spin": [{"atom": "Zr81", "spin": 0.27, "from_the_added_atom_angstrom": 6.4, "bonds": "O at 2.00, O at 2.04, O at 2.07, O at 2.13, O at 2.33, O at 2.39 Å"}, {"atom": "Zr101", "spin": 0.24, "from_the_added_atom_angstrom": 6.1, "bonds": "O at 2.01, O at 2.06, O at 2.11, O at 2.14, O at 2.23, O at 2.35, O at 2.48 Å"}], "other_minima": [{"uncorrected_energy_over_this_in_hse06_ev": 0.21, "unpaired_electrons": 1}], "unpaired_electrons_tried_in_either_method": [1], "starts": {"HSE06": 3, "r²SCAN": 24}, "largest_force_ev_per_angstrom": 0.033, "relaxed_positions_of_atoms_that_moved_over_0.15_angstrom": {"O1": [0.6, 4.3, 6.99], "O3": [9.0, 1.2, 7.88], "O6": [8.97, 3.51, 9.1], "O7": [8.09, 9.66, 9.81], "O13": [4.35, 9.39, 11.34], "O15": [2.1, 7.72, 10.7], "O16": [0.48, 2.46, 9.2], "O19": [2.08, 5.23, 4.96], "O26": [0.39, 10.33, 6.8], "O30": [10.62, 0.14, 9.36], "O38": [7.93, 9.6, 7.34], "O39": [2.72, 6.28, 2.0], "O41": [8.72, 5.78, 10.87], "O44": [2.31, 10.73, 10.18], "O46": [9.81, 8.18, 6.35], "O47": [0.72, 5.08, 10.63], "O49": [0.19, 8.39, 9.27], "O51": [1.5, 6.78, 7.19], "O54": [8.83, 4.75, 6.82], "O56": [10.06, 6.25, 8.47], "O61": [6.76, 10.67, 1.2], "O62": [7.76, 7.64, 1.12], "O72": [5.62, 9.99, 8.64], "Zr75": [2.09, 3.38, 5.89], "Zr78": [2.24, 3.52, 10.11], "Zr80": [9.94, 9.67, 7.87], "Zr83": [-0.4, 6.11, 6.5], "Zr86": [8.11, 5.32, 8.89], "Zr88": [8.13, 9.47, 0.38], "Zr92": [6.3, 8.13, 8.12], "Zr105": [1.38, 0.69, 8.27], "Na109": [9.22, 7.7, 10.09]}}]}